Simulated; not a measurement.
{"formula": "V2CoPt", "space_group": "P4/mmm", "property": "altermagnetism and spin splitting", "method": {"name": "r²SCAN", "program": "dft", "known_error": "Its classing of a given order agreed with a second analysis for all 137 antiferromagnets in our tests, so it is as sure as the calculated order and structure."}, "notes": ["The values leave out spin–orbit coupling.", "The remaining notes are on the crystal's structure and ground state.", "r²SCAN puts the magnetic metals Cr, Fe and Co too low in energy beside many of their compounds, so one that has been made can seem unstable, most of all where that element is among its competing phases.", "r²SCAN can give a metal moments that are too large, or that the real one lacks, and can choose the wrong order."], "structure": {"cell": {"a": 3.72, "c": 3.724}, "sites": [["V", "2e", 0, 0.5, 0.5], ["Co", "1a", 0, 0, 0], ["Pt", "1c", 0.5, 0.5, 0]], "relaxed_in": "r²SCAN", "starting_structure": "a calculated one, made by putting other elements into a structure from the Materials Project or the Crystallography Open Database and relaxing it with the learned potential PET-OMat"}, "values": {"is_altermagnet": false, "largest_spin_moment_within_a_sphere_μB": 1.13}, "ground_state": {"method": "r²SCAN", "program": "dft", "energy_above_hull_meV_per_atom": 63, "magnetic_order": "antiferromagnetic"}, "notes_on_the_results": {"notes": ["In the calculated order, spins are opposed in 1/3 of the Co–Co pairs at 3.72 Å and in 2/3 at 5.26 Å. The real crystal's pattern can be another.", "It isn't an altermagnet, since a translation takes one spin's atoms to the other's, which makes the two spins' bands the same at every k-point. None of the orders that were searched is one."]}}